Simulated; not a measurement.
{"material": "ZrNi₂Si₂ on AlGaN₂(000-1)", "family": "contacts to nitride semiconductors", "design": {"semiconductor": "AlGaN2", "face": "(000-1)", "contact": "ZrNi2Si2"}, "name": "ZrNi₂Si₂ on AlGaN₂(000-1)", "semiconductor": "AlGaN2", "semiconductor_face": "(000-1)", "contact": "ZrNi2Si2", "contact_structure": "relaxed from COD 1530965", "contact_space_group": "I4/mmm", "spin": "none, so any magnetic order is left out", "terminating_element": null, "segregated_element": null, "method": "Periodic cells of alternating semiconductor and contact, each with two interfaces and its own orientation of the contact, which takes the strain. The learned potential PET-MAD chose each cell's endings and arrangement. Our DFT code then relaxed all but the semiconductor's middle in r²SCAN (PAW, 480 eV). A barrier joins r²SCAN's Fermi level to the bulk's HSE06 band edges through the electrostatic potential in that middle, with spin–orbit coupling in the valence edge. It is the named face's, and the interface energy is the mean of that face's and the opposite one's. The interface energy is against the bulk semiconductor and the strained contact, whose strain energy is the learned potential's, at the chemical potentials given, which are in the middle of any range that is left free, and against the pure element for any added atoms. That with no reservoir has each cell at the potentials that favour it least, of those that the two crystals allow with the difference between the two mixed elements held as given. A relaxation has settled once its forces are under 0.12 eV/Å and the next step promises under 0.03 eV, or once they are under 0.35 eV/Å and two steps have gained under 0.03 eV.", "check_against_measurements": {"summary": "This method failed its comparison with measurements on such contacts. Against published electron barriers of 13 contacts on GaN and AlN, it was 1.16 eV off (root mean square), though studies of n-type and p-type layers differ by more than that among themselves. Within one study, the difference between two contacts was 1.00 eV off, which is worse than the 0.42 eV of predicting none. AlGaN₂, BN, most compounds and interface energies are unchecked. That comparison came before the search was made to favour stoichiometric faces, and a rerun of most of its cases was still worse than predicting none. The calculated gaps of GaN and AlN are 3.15 and 5.61 eV, against a measured 3.43 (Liu et al., MRS Proceedings) and 6.02 (Physical Review B 82, 075208, 2010). So these values are this method's, and aren't known to be a real contact's.", "properties": {}}, "notes": ["with one cell, the barrier is that of the arrangement found, and another search could give a different one", "across this face the ordered alloy is a stack of pure planes, and each face is tried with only three of its four endings, so which parent compound's layer the contact meets, and a surplus of up to a plane, needn't be a preference", "on this polar face the barrier is rough, as the potential's slope in the semiconductor's middle is followed in a straight line to the face", "every interface is clean and at 0 K; the search lets the outer 3 to 4 Å of each crystal mix, which for a reactive metal can take up most or all of the contact, as that may be only 11 Å thick", "the search is short and can miss the lowest arrangement, and the barriers have no image lowering or band bending", "the k-mesh is shifted to leave out the zone's centre, so states at a band's very edge aren't sampled; a negative barrier means that the Fermi level lies in the band, and its size is rough", "VASP supplied the band edges' small steps from the k-mesh to the true extrema, and the spin–orbit shift", "the two mixed elements' chemical potentials differ as the energies of formation of AlN and GaN do, or as nearly as the contact allows", "in choosing the cells, any more or less N than a stoichiometric face has was priced at whichever end of the semiconductor's range of chemical potentials favours it least", "AlGaN₂ is an ordered crystal, which stands for the alloy with equal parts", "the search could add or remove outer atoms, so the element that meets the contact needn't be the one that usually ends this face"], "caution": "Some of these results are doubtful; see the notes after them.", "electron_barrier_eV": 0.94, "hole_barrier_eV": 3.24, "hse06_band_gap_eV": 4.18, "interface_energy_J_per_m2": 0.44, "interface_energy_with_no_reservoir_J_per_m2": 1.48, "values_are": "means over the cells", "cells_without_a_result": 0, "barrier_standard_error_eV": 0.27, "barrier_standard_error_is": "from the 0.27 eV by which such a contact's cells usually scatter", "chemical_potentials_against_the_elements_eV": {"Al": -2.6, "Ga": -0.65, "N": -0.65, "Zr": -1.41, "Ni": -0.71, "Si": -0.71}, "cells": [{"contact_face": "(110)", "contact_strains_percent": [2.7, -2.1], "area_angstrom2": 25.7, "formula": "Al12Ga12N27Ni10Si12Zr6", "electron_barrier_eV": 0.94, "hole_barrier_eV": 3.24, "interface_energy_J_per_m2": 0.44, "rough_electron_barrier_at_the_opposite_face_eV": 1.38, "k_mesh": [6, 6, 1], "largest_force_eV_per_angstrom": 0.106, "relaxation_settled": true, "thickest_mixed_layer_angstrom": 0.0, "contact_atoms": 28, "contact_atoms_over_3.6_angstrom_from_the_semiconductors": 18, "structure_from_the_learned_potential": {"lattice_angstrom": [[4.718, 2.724, 0.0], [-4.718, 2.724, 0.0], [2.388, -0.432, 36.815]], "species": ["Si", "Si", "Zr", "Ni", "Ni", "Zr", "Si", "Si", "N", "N", "N", "Ga", "Ga", "N", "Ga", "N", "N", "Al", "Al", "Al", "N", "N", "N", "Ga", "Ga", "Ga", "N", "N", "N", "Al", "Al", "Al", "N", "N", "N", "Ga", "Ga", "Ga", "N", "N", "N", "Al", "Al", "Al", "N", "N", "N", "Ga", "Ga", "Ga", "N", "N", "N", "Al", "Al", "Al", "N", "N", "N", "Si", "Si", "Zr", "Ni", "Ni", "Zr", "Si", "Si", "Ni", "Ni", "Zr", "Si", "Si", "Ni", "Ni", "Zr", "Si", "Si", "Ni", "Ni"], "cartesian_positions_angstrom": [[-1.035, 1.697, -13.714], [-2.193, 3.699, -13.715], [0.745, 4.059, -13.687], [0.725, 1.284, -12.394], [3.046, 2.705, -12.394], [-1.592, 2.709, -11.178], [-4.757, 2.747, -10.574], [1.576, 2.67, -10.573], [3.126, 3.434, -9.865], [0.191, 3.739, -9.996], [1.39, 0.988, -9.862], [0.015, 3.638, -7.949], [1.563, 0.908, -7.895], [-1.559, 2.73, -7.317], [3.143, 3.621, -7.897], [1.563, 2.726, -7.271], [-0.002, 5.435, -7.271], [-1.566, 2.726, -5.384], [0.001, -0.006, -5.367], [1.57, 2.726, -5.367], [-3.142, 3.629, -4.824], [-1.572, 0.91, -4.824], [-0.002, 3.629, -4.814], [-3.145, 3.632, -2.846], [-1.573, 0.908, -2.846], [0.0, 3.632, -2.846], [-1.573, 2.724, -2.178], [0.0, 0.0, -2.178], [1.573, 2.724, -2.178], [-1.573, 2.724, -0.286], [0.0, 0.0, -0.286], [1.573, 2.724, -0.286], [-3.145, 3.632, 0.286], [-1.573, 0.908, 0.286], [0.0, 3.632, 0.286], [-3.145, 3.632, 2.252], [-1.573, 0.908, 2.252], [0.0, 3.632, 2.252], [-1.573, 2.724, 2.919], [0.0, 0.0, 2.919], [1.573, 2.724, 2.919], [-1.572, 2.724, 4.8], [0.001, 0.001, 4.8], [1.575, 2.725, 4.802], [-3.145, 3.631, 5.395], [-1.571, 0.909, 5.399], [-0.001, 3.632, 5.396], [-3.147, 3.63, 7.337], [-0.003, 3.634, 7.337], [-1.568, 0.912, 7.344], [1.572, 2.725, 8.019], [0.003, 5.445, 8.044], [-1.576, 2.731, 8.043], [1.598, 2.74, 9.875], [-1.576, 2.711, 9.91], [4.704, 2.729, 9.911], [-1.572, 0.91, 10.511], [0.007, 3.619, 10.516], [1.563, 0.922, 10.518], [0.151, 3.354, 12.324], [1.403, 1.186, 12.326], [3.127, 3.626, 12.705], [0.774, 4.994, 13.737], [-1.582, 3.626, 13.738], [0.775, 2.266, 15.166], [-2.172, 1.92, 15.18], [3.719, 2.616, 15.18], [-1.584, 3.628, 16.477], [0.774, 4.99, 16.478], [3.133, 3.627, 17.819], [1.352, 1.268, 17.805], [0.197, 3.265, 17.805], [0.775, 4.988, 19.129], [-1.584, 3.626, 19.13], [0.773, 2.263, 20.456], [3.708, 2.632, 20.457], [-2.161, 1.899, 20.456], [-1.585, 3.627, 21.764], [0.775, 4.987, 21.766]]}, "structure_relaxed_in_r2scan": {"lattice_angstrom": [[4.718, 2.724, 0.0], [-4.718, 2.724, 0.0], [2.384, -0.442, 36.838]], "species": ["Si", "Si", "Zr", "Ni", "Ni", "Zr", "Si", "Si", "N", "N", "N", "Ga", "Ga", "N", "Ga", "N", "N", "Al", "Al", "Al", "N", "N", "N", "Ga", "Ga", "Ga", "N", "N", "N", "Al", "Al", "Al", "N", "N", "N", "Ga", "Ga", "Ga", "N", "N", "N", "Al", "Al", "Al", "N", "N", "N", "Ga", "Ga", "Ga", "N", "N", "N", "Al", "Al", "Al", "N", "N", "N", "Si", "Si", "Zr", "Ni", "Ni", "Zr", "Si", "Si", "Ni", "Ni", "Zr", "Si", "Si", "Ni", "Ni", "Zr", "Si", "Si", "Ni", "Ni"], "cartesian_positions_angstrom": [[-1.032, 1.694, -13.726], [-2.191, 3.709, -13.726], [0.776, 4.082, -13.685], [0.715, 1.321, -12.39], [3.074, 2.68, -12.386], [-1.597, 2.706, -11.212], [-4.756, 2.743, -10.59], [1.566, 2.675, -10.589], [3.124, 3.419, -9.86], [0.207, 3.751, -9.962], [1.379, 0.995, -9.853], [0.016, 3.641, -7.971], [1.558, 0.91, -7.914], [-1.562, 2.729, -7.312], [3.14, 3.617, -7.918], [1.561, 2.727, -7.26], [-0.004, 5.436, -7.26], [-1.568, 2.726, -5.396], [-0.002, -0.006, -5.374], [1.568, 2.726, -5.374], [-3.143, 3.629, -4.811], [-1.574, 0.912, -4.811], [-0.004, 3.63, -4.802], [-3.145, 3.632, -2.846], [-1.573, 0.908, -2.846], [0.0, 3.632, -2.846], [-1.573, 2.724, -2.178], [0.0, 0.0, -2.178], [1.573, 2.724, -2.178], [-1.573, 2.724, -0.286], [0.0, 0.0, -0.286], [1.573, 2.724, -0.286], [-3.145, 3.632, 0.286], [-1.573, 0.908, 0.286], [0.0, 3.632, 0.286], [-3.145, 3.632, 2.252], [-1.573, 0.908, 2.252], [0.0, 3.632, 2.252], [-1.573, 2.724, 2.919], [0.0, 0.0, 2.919], [1.573, 2.724, 2.919], [-1.573, 2.725, 4.808], [-0.0, 0.001, 4.808], [1.574, 2.726, 4.81], [-3.146, 3.632, 5.388], [-1.571, 0.91, 5.391], [-0.001, 3.634, 5.388], [-3.146, 3.632, 7.344], [-0.002, 3.635, 7.344], [-1.568, 0.913, 7.349], [1.574, 2.727, 8.002], [0.003, 5.447, 8.021], [-1.575, 2.731, 8.022], [1.596, 2.74, 9.885], [-1.573, 2.719, 9.914], [4.71, 2.731, 9.913], [-1.568, 0.914, 10.482], [0.006, 3.629, 10.477], [1.569, 0.92, 10.477], [0.166, 3.335, 12.293], [1.394, 1.206, 12.293], [3.124, 3.622, 12.687], [0.773, 4.994, 13.691], [-1.585, 3.626, 13.687], [0.772, 2.262, 15.228], [-2.172, 1.923, 15.16], [3.718, 2.608, 15.16], [-1.583, 3.627, 16.471], [0.774, 4.989, 16.462], [3.132, 3.628, 17.819], [1.356, 1.255, 17.812], [0.199, 3.274, 17.812], [0.778, 4.99, 19.151], [-1.581, 3.626, 19.146], [0.778, 2.263, 20.452], [3.715, 2.628, 20.472], [-2.159, 1.905, 20.474], [-1.584, 3.632, 21.796], [0.777, 4.982, 21.793]]}}], "notes_on_the_results": {"notes": ["in cell 1 the two interfaces together hold much more N than the semiconductor's formula gives, as the search could add and remove atoms; a real contact with less N to draw on could have another barrier", "the search could add or remove atoms at the chemical potentials given, as if from a reservoir, and the interface energy includes what that gained; had the two crystals been their only source, with pure elements left over or the alloy's proportions shifted, the same cells would give 1.48 J/m², or less if those elements reacted in turn"]}, "run_times": ["structure search with the learned potential PET-MAD, 2 runs (79 to 132 atoms): 563 to 860 s each on 16 vCPUs (AMD EPYC).", "r²SCAN relaxation in our DFT code (79 atoms): 207 s on 16 vCPUs (Intel Xeon).", "r²SCAN single point in our DFT code (79 atoms): 513 s on 16 vCPUs (Intel Xeon)."]}